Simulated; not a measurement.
{"formula": "K3SmGa3B12S12I", "space_group": "P6_322", "property": "relaxed structure and ground state", "method": {"name": "rev-vdW-DF2", "program": "VASP 6.6.1", "in_general": "The crystal is relaxed with density functional theory in VASP, a plane-wave PAW code, using rev-vdW-DF2, a nonlocal van der Waals functional, with spin. DFT starts from a learned potential's guess (PET-MAD or PET-OMat) where that lies near the starting structure, and from the starting structure too where the guess goes far. A few collinear magnetic orders are tried wherever a moment survives, and the relaxation keeps the starting symmetry unless such an order lowers it. All this is at 0 K, for perfectly ordered crystals, without zero-point energy, spin–orbit coupling or a Hubbard U. VASP gives the energies, forces and stresses, and our own optimiser moves the atoms and the cell, with the stress corrected for the finite cutoff.", "caveats": ["Sm's empty 4f level may really lie below the conduction band, and narrow the gap.", "Holding 4f in the core can leave false steps in formation energy against La and Lu, which keep it in the valence. We haven't measured them in rev-vdW-DF2. A frozen 4f shell overstates the lanthanides' contraction. In our r²SCAN tests against measured cells, insulators' volumes were typically 2% too large with Pr or Nd and 1 to 2% too small with Dy to Tm, against 0.5% too large with Y, La or Lu.", "Spin–orbit coupling, which is left out, may narrow this gap. In our tests on 207 iodides, pooled over methods from PBE and r²SCAN to hybrids and G₀W₀, it took 0.2 eV off the gap in the median, and up to 0.5.", "Our PAW files hold the 4f electrons of Sm in the core, as those of a trivalent ion, so its 4f moments and levels are left out unless a method treats that shell by name."]}, "notes": ["Sm is calculated as trivalent, with its 4f electrons held in the core, so their moment and levels are left out."], "structure": {"cell": {"a": 12.874, "c": 9.288}, "sites": [["K", "6g", 0.7831, 0, 0], ["Sm", "2c", "1/3", "2/3", 0.25], ["Ga", "6g", 0.4588, 0, 0], ["B", "12i", 0.204, 0.5359, 0.7841], ["B", "12i", 0.2525, 0.5883, 0.6058], ["S", "12i", 0.0665, 0.3902, 0.8195], ["S", "12i", 0.1587, 0.5047, 0.4457], ["I", "2b", 0, 0, 0.25]], "relaxed_in": "rev-vdW-DF2", "starting_structure": "a measured one from the Crystallography Open Database", "before_relaxation": {"space_group": "P6_322", "cell": {"a": 12.921, "c": 9.318}, "sites": [["K", "6g", 0.7851, 0, 0], ["Sm", "2c", "1/3", "2/3", 0.25], ["Ga", "6g", 0.4618, 0, 0], ["B", "12i", 0.2034, 0.5358, 0.7832], ["B", "12i", 0.2504, 0.5879, 0.6062], ["S", "12i", 0.0645, 0.393, 0.8205], ["S", "12i", 0.1592, 0.5067, 0.4459], ["I", "2b", 0, 0, 0.25]]}}, "values": {"volume_Å3_per_atom": 20.83, "density_g_per_cm3": 2.79, "formation_energy_eV_per_atom": -0.832, "band_gap_eV": 2.47, "least_direct_gap_eV": 2.48, "magnetic_order_without_4f_moments": "none"}, "measured": ["Measured at an unlisted temperature: a = 12.921 Å and c = 9.318 Å (Guo et al., Chemical Communications, 2009; COD 7104623). The relaxed volume is 1.1% smaller. In the measured cell, the relaxed fractional coordinates put every atom within 0.06 Å of its measured place."], "notes_on_the_results": {"notes": ["Relaxed K₃SmGa₃B₁₂S₁₂I: space group P6_322, 64 atoms in the primitive cell, 20.83 Å³ per atom, 2.79 g/cm³", "Neighbours: K has 4 S (2 at 3.25 and 2 at 3.55 Å) and 2 I at 3.63 Å [2 more S at 3.98 Å]. Sm has 6 S at 2.83 Å [SmS₆ octahedron, angles 83 to 101°]. Ga has 4 S (2 at 2.25 and 2 at 2.37 Å) [GaS₄ tetrahedron, angles 102 to 117°]. B1 and B2 have 5 B at 1.76 to 1.82 Å and 1 S at 1.85 to 1.88 Å. S1 has 1 B at 1.85 Å, 1 Ga at 2.25 Å (B–S–Ga 95°) and 1 K at 3.55 Å. S2 has 1 B at 1.88 Å, 1 Ga at 2.37 Å (B–S–Ga 95°), 1 Sm at 2.83 Å and 1 K at 3.25 Å. I has 6 K at 3.63 Å.", "Formation energy: −0.832 eV per atom, from bcc K (space group Im-3m), rhombohedral Sm (space group R-3m), α-Ga (space group Cmce), α-rhombohedral B (space group R-3m), orthorhombic S₈ (space group Fddd) and solid I₂ (space group Cmce).", "Holding 4f in the core can leave false steps in formation energy against La and Lu, which keep it in the valence. We haven't measured them in rev-vdW-DF2. A frozen 4f shell overstates the lanthanides' contraction. In our r²SCAN tests against measured cells, insulators' volumes were typically 2% too large with Pr or Nd and 1 to 2% too small with Dy to Tm, against 0.5% too large with Y, La or Lu. Sm's empty 4f level may really lie below the conduction band, and narrow the gap.", "Magnetism: no moments survive from a start with parallel spins. Sm's 4f moment is left out, since its 4f electrons are held in the core.", "Band gap (rev-vdW-DF2): 2.47 eV, indirect, from Γ to a point near k = (0, 0, 0.43). At their nearest, the two edges' k-points lie 0.29 Å⁻¹ apart. The least direct gap is 2.48 eV, at Γ. Spin–orbit coupling, which is left out, may narrow this gap. In our tests on 207 iodides, pooled over methods from PBE and r²SCAN to hybrids and G₀W₀, it took 0.2 eV off the gap in the median, and up to 0.5. Here k is in the reciprocal axes of the conventional cell."]}, "run_times": {"this_calculation": ["The learned potential PET-OMat, first guess at the structure, which DFT may not use (64 atoms): 14 s on 4 vCPUs (Intel Xeon).", "VASP, rev-vdW-DF2 single point, 2 runs (64 atoms): 5.6 min (2×2×2 k-mesh, spin-polarised, light settings) and 14 min (36 k-points) on 32 vCPUs (Intel Xeon).", "The learned potential PET-OMat, finite-difference Hessian to precondition DFT's relaxation (64 atoms): 12 s on 4 vCPUs (Intel Xeon).", "VASP, rev-vdW-DF2 relaxation (64 atoms, 2×2×2 k-mesh, 4 steps): 26 min on 32 vCPUs (Intel Xeon).", "VASP, rev-vdW-DF2 single point with band energies (64 atoms, 12 k-points, bands at 46 k-points): 26 min on 32 vCPUs (AMD EPYC).", "Together these used 38 vCPU-hours."]}}